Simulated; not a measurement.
{"formula": "Ti3VGa2C2", "space_group": "P3m1", "property": "optical response and colour of a metal", "method": {"name": "r²SCAN", "program": "dft", "known_error": "In our tests on 21 metals, its reflectance near 633 nm missed the measured one by 4 percentage points in the median, but by 19 to 28 in copper, TiN and AuAl₂, and in an earlier test by 38 in VN."}, "notes": ["The spectrum is that of independent particles, without local fields or spin–orbit coupling. The free electrons' damping isn't calculated, but taken as 0.1 eV. The transitions between bands are smeared by 0.1 eV, and their lifetimes, which would smooth peaks and dips, are left out.", "A reflectance is a flat surface's at normal incidence, and the colour is that of its mirror reflection in daylight. They and ε are means over polarisations. The film is free-standing and has that mean ε, and the sunlight is AM1.5G. The sphere is far smaller than the wavelength, and a value for a range is a mean over photon energy.", "The lowest plasmon is taken as the first energy at which ε₁ rises through zero with an ε₂ under 2, or under 5 if that zero is sharp. The strongest peak of energy loss can lie far higher. Over 8 eV ε₁ often grazes zero, so the plasmon can be many eV wide, and another zero could have counted. Its energy hasn't been tested against measurement."], "values": {"unscreened_plasma_energy_of_free_electrons_eV": 3.07, "least_unscreened_plasma_energy_over_polarisations_eV": 2.32, "polarisation_of_plasmon_and_onset": "across c", "lowest_plasmon_eV": 17.17, "interband_onset_eV": null, "reflectance_percent": {"450 nm": 49, "550 nm": 51, "633 nm": 50, "650 nm": 50}, "permittivity_at_633_nm": {"ε1": 6.9, "ε2": 20}, "interband_ε2": {"0.5 eV": 44, "0.75 eV": 35, "1 eV": 28, "1.25 eV": 22, "1.5 eV": 24, "2 eV": 20, "3 eV": 15, "5 eV": 14}, "colour_CIELAB": {"L*": 76, "a*": -1, "b*": 2, "C*": 2}, "sunlight_absorbed_by_an_opaque_piece_percent": 47, "daylight_through_a_10_nm_film_percent": 22, "width_of_hyperbolic_range_eV": 0.0, "absorption_of_a_small_sphere_in_water_um2_per_um3": {"400 to 700 nm": 13, "700 to 1350 nm": 4.8}, "mean_interband_ε2_from_800_to_2500_nm": 29}, "structure": {"cell": {"a": 3.027, "c": 13.21}, "sites": [["Ti", "1a", 0, 0, 0], ["Ti", "1a", 0, 0, 0.333], ["Ti", "1b", "1/3", "2/3", 0.5079], ["V", "1b", "1/3", "2/3", 0.8315], ["Ga", "1a", 0, 0, 0.6735], ["Ga", "1b", "1/3", "2/3", 0.1665], ["C", "1c", "2/3", "1/3", 0.42], ["C", "1c", "2/3", "1/3", 0.9117]], "relaxed_in": "r²SCAN", "starting_structure": "a calculated one from the Open Quantum Materials Database"}, "ground_state": {"method": "r²SCAN", "program": "dft", "energy_above_hull_meV_per_atom": 6, "magnetic_order": "none"}, "notes_on_the_results": {"notes": ["The free electrons' plasma energy is 3.07 eV (3.4 across c and 2.3 along c). The plasmon is given for light polarised across c, where the crystal conducts best. That polarisation's ε₁ first rises through zero at 0.65 eV, but with an ε₂ of 42 that is too damped to count as a plasmon. The lowest zero that is sharp, or has little loss, is the plasmon at 17.17 eV.", "Up to 8 eV, the mean ε₂ of the transitions between bands has a local peak of 16 at 4.4 eV. For light polarised across c, the ε₂ of the transitions between bands is already over 1 at 0.3 eV, the lowest energy that is looked at, so no onset is given. A clear window, in which it stays under 1 just above the plasmon, is looked for only where the plasmon lies under 5 eV.", "At 633 nm, depending on the polarisation, it reflects 51% across c and 48% along c, a contrast of 3 points.", "Between 0.5 and 5 eV, a small sphere of it in water absorbs with its most prominent peak at 3.72 eV, where its cross-section for each volume is 28 μm² per μm³ and ε is 2.7 + 9.9i for the polarisation that absorbs most. By 5 eV that cross-section has risen further, to 38. The sphere's plasmon needs ε₁ near −3.5 and a small ε₂.", "From 4.42 eV to 5.07 eV, ε₁ is negative for one polarisation and positive for another, and that is the widest of several such stretches. But to count as hyperbolic it has to be larger in size than ε₂ in both, and no such range is 0.05 eV wide. Within that stretch it comes nearest at 4.91 eV, where ε is −2.9 + 13i across c and 4.3 + 18i along c."]}, "run_times": {"this_property": ["r²SCAN single point with independent-particle optics (8 atoms, 784 k-points, 97 bands, k·p interpolation between the k-points): 79 s on 4 vCPUs (AMD EPYC)."]}}